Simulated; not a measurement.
{"title": "Selective deposition: a molecule's loss from a full layer of SiMe₂(NMe₂)₂ [bis(dimethylamino)dimethylsilane] on wurtzite CoO(0001) with 5.7 bridging OH per nm² (a model of cobalt's native oxide), by H₂O [water]", "notation": "A star marks what is bound to the surface. Where an atom or a bond is called the face's, it may be the layer's.", "scope": "Only a few sorts of loss were searched, and “the by-product” is whatever leaves the layer. No other isomer of what leaves was searched.", "series": [{"series": "Selective deposition: a molecule's loss from a layer of SiMe₂(NMe₂)₂ [bis(dimethylamino)dimethylsilane] on each surface, by H₂O [water]", "what_changes": "the surface"}, {"series": "Selective deposition: a molecule's loss from a layer of each inhibitor on wurtzite CoO(0001) with 5.7 bridging OH per nm² (a model of cobalt's native oxide), by H₂O [water]", "what_changes": "the inhibitor"}, {"series": "Selective deposition: a molecule's loss from a layer of SiMe₂(NMe₂)₂ [bis(dimethylamino)dimethylsilane] on wurtzite CoO(0001) with 5.7 bridging OH per nm² (a model of cobalt's native oxide), by each co-reactant", "what_changes": "the co-reactant"}], "method": {"slab": "The slab was cut from the bulk crystal, with 3 bilayers, an OH across each pair of top Co, and H on half of its back's O, so that every Co is Co(II) with four bonds. The whole slab was relaxed, and its lowest bilayer then held. An anneal with a learned potential moved half of the OH to other pairs, which r²SCAN+rVV10 found lower. Its moments are opposed, in the lowest collinear order that a search found, and its lattice is kept hexagonal. It carries a layer of SiC₄H₁₂N from SiMe₂(NMe₂)₂, held by Si–O bonds, in place of some of the face's H (SiMe₂(NMe₂)₂ + H* → SiC₄H₁₂N* + C₂H₇N), with 4 in the cell, or 2.8 per nm². Learned potentials proposed that packing, and it's full by our own criterion. For each sort of loss up to three molecules were tried, from the half that the potential finds better held (or the nearest pairs, for a disulfide), and the easiest is given. A weaker one may go sooner, and the last ones later. For this record DFT relaxed all but the 40 held atoms of the slab's 188 (Co₄₈Si₄C₁₆H₆₀N₄O₅₆), in a periodic cell of 12.74 by 12.74 Å at 120° (1.40 nm²) that is 27.5 Å high.", "dft": "Plane-wave PAW DFT in our DFT code, with a cutoff of 540 eV (around which the plane waves fade out), the Γ point alone, Gaussian smearing of 0.01 eV and a dipole correction. Each gas is one molecule in a box, at the same cutoff. Structures were converged on r²SCAN+rVV10's own forces, to 0.03 eV/Å unless a doubt says otherwise, by our optimiser, in which a learned potential only chooses the next point. Each energy is then a single point with a search for lower electronic states, magnetic ones included. That search keeps the slab's magnetic order. The values in HSE06-D3(BJ), optB88-vdW and rev-vdW-DF2 are such single points on r²SCAN+rVV10's structures, and not those methods' own minima or saddles. ωB97M-V was run only where r²SCAN+rVV10 gives the slab a gap of over 1.2 eV in all the states concerned.", "search_for_poses": "The bound state is the lowest unreacted one that the searches for reactions met, so only places near the reacting sites were tried.", "search_for_reactions": "The sorts of reaction were chosen by rule, from the molecule's groups and the face's sites. Each was searched with the potential PET-MAD (PET-MAD-S 1.6, learned from r²SCAN without spin), with D3(BJ) added, from many docked starts at a few sites of each kind, by climbing from half-made bonds and by driving them. DFT followed the likeliest paths of the likeliest sorts, going by their tops and by how firmly their products are held. A product is its own path's, and a lower one may lie at another site. A saddle has a negative curvature in DFT, and was followed down on both sides. No barrier was searched for between the gas, the bound state and a path's own start. A lower path, or another reaction altogether, may exist.", "warnings": "The optimiser's points go through the program's interface for dynamics, which can warn of a trajectory's energy whenever the search jumps to an unrelated structure. A real change of electronic state at a given structure shows against its single point, and is then listed as a doubt.", "states": "All of these are r²SCAN+rVV10's, unless a key names another method. An atom's number is its place in the cell, and a bonded neighbour is any atom within about 1.3 times the sum of the covalent radii, which at a saddle can be a mere contact. Energies count from the surface before the step, with any arriving gas far away. An imaginary wavenumber is from DFT's curvature along a direction that the optimiser's model gave, so its size is a lower limit. Atoms' moments are Hirshfeld's. A slab's gap and edges are those of the whole thin slab at its k-points, surface states and underside included, so they aren't the material's own. Where a molecule has no bound empty level, its LUMO is a state of its box. The dipole is the whole cell's, and is positive where its positive end is on top. Lists of vibrations hold the other atoms still, and so can give a smaller imaginary one. Positions are those of the molecule and the atoms that hold it, with the vacuum along +z."}, "known_errors": ["This method's transition states missed our check against measurements: r²SCAN+rVV10 put 18 of 19, mostly of small molecules on silicon and metals, lower against the gas than experiments do, and was off by 0.38 eV on average (76% of their mean size, or 3.7 decades in a rate at 250 °C), and rev-vdW-DF2 by 0.30 eV (59%). A second check judged r²SCAN+rVV10's mean errors by pass marks that we fixed beforehand. Its measurements are mostly of small molecules, and its desorptions mostly of weakly bound ones, near 200 K. The 55 free-energy barriers to desorption from metals were 22% off, mostly too high, which passes, but is no better than guessing one value for all (rev-vdW-DF2 was 30% off, mostly too low, and misses). Without Au and Ag r²SCAN+rVV10's error is 32%, which would miss. The 31 on bare oxides and graphite were 18% off, which passes (rev-vdW-DF2 was 29% off, and misses). The 20 prefactors of desorption were 1.5 decades off, mostly too high, which only just passes, but is no better than guessing one value for all. The 16 free-energy barriers to a first reaction on metals were 26% off, mostly too low, which misses (rev-vdW-DF2 was 26% off, mostly too low, and misses). The 14 free-energy barriers to a layer's decomposition on metals were 51% off, mostly too high, which misses, and is no better than guessing one value for all (rev-vdW-DF2 was 50% off, and misses). The worst was four times too high, in a perfect layer that left its fragments no free site, and 3 more layers gave no value. The 10 chances that a precursor reacts at a collision were 4.2 decades off, too high in 8, which misses, and is no better than guessing one value for all (rev-vdW-DF2 was 4.0 decades off, too high in 8, and misses). About half of those references are our estimates from the dose that saturates a face, whereas the calculation is for its best site. The 12 chances that H₂ or CH₄ reacts at a collision with a metal were 1.6 decades off, too high in 12, which passes (rev-vdW-DF2 was 1.0 decades off, too high in 10, and passes). The 43 full layers' densities were 27% off, which misses. On metals the outcome was right for 42 of 43 molecules that react on heating, and 18 of 27 that leave whole, which misses. Another 5 of its slowest cases hadn't ended. No rate was checked for a precursor of Mo, Ru or Hf, on a native oxide, or for any precursor on a layer.", "Four cases with cobalt's spin, three of them on its oxide, were repeated in VASP as r²SCAN+rVV10 single points. Of their 14 energies, 12 agree within 0.03 eV (by 1% of their mean size, on average). The other two are 0.4 and 1.1 eV higher in VASP (32% and 24%), which kept another spin in the first, and probably another electronic state in the second. Two repeats on the metal didn't finish.", "Outside the rates, energies are electronic ones, extrapolated to no smearing, with no zero-point, thermal or entropy terms and no spin–orbit coupling. They hold for this slab and coverage, and the slab's size wasn't varied for this case.", "The layer is one small, perfect patch, and its neighbours' rearranging adds noise to every energy. A molecule beside a gap, a step or an earlier loss may go much sooner. One that has made further bonds to the face or to its neighbours, which this layer leaves out, may go much later.", "These are calculated steps on ideal slabs, and no forecast of whether or where a film grows, even where the methods agree. A rule that we built on such steps called 22 of 50 published cases of selective deposition rightly (44%), where always saying “no selectivity” gets 25.", "On the cobalt oxide, rev-vdW-DF2 and optB88-vdW nearly close the slab's gap (to 0.1 and 0.2 eV, against 0.9 in r²SCAN+rVV10 and 2.6 in HSE06-D3(BJ)), so their values there deserve less trust. For two layers' loss by heat they put the products 0.4 to 1.1 eV (18 to 36%) below r²SCAN+rVV10's, where HSE06-D3(BJ) put them 0.3 eV above."], "doubts": ["A real native oxide is disordered, has the metal beneath it, and is closer to Co(OH)₂ and rock-salt CoO, whose Co has six bonds. Wurtzite stands in for those because a rock-salt slab had several orbital states within about 0.1 eV, between which repeated runs differed. No Hubbard U is applied to Co.", "Some of these results are doubtful; see the notes after them."], "binding": {"value": {"quantity": "adsorption energy, which is negative where it binds. With its sign turned it's the barrier to desorption, if none lies in the way of adsorption", "eV": {"r²SCAN+rVV10": -0.56, "HSE06-D3(BJ)": -0.46, "optB88-vdW": -0.47, "rev-vdW-DF2": -0.44}, "agreement": "The slab's 4 methods with dispersion agree on the sign, and span 0.12 eV, or 21% of r²SCAN+rVV10's value."}, "held_by": "1 bond between its O and the face's Co, 1 hydrogen bond between its H and the face's O and 1 hydrogen bond between its H and the face's N", "shortest_distances_Å": {"its O to the face's Co": 2.05, "its H to the face's O": 1.65, "its H to the face's N": 1.78}, "its_most_stretched_bond": "O–H, by 4%", "states": {"the surface alone": {"bonded_neighbours_Å": {"Co86": "O71 1.99, O66 2.02, O70 2.03, O106 2.16, O105 2.18", "O106": "H107 0.98, Co82 2.05, Co87 2.07, Co86 2.16"}, "bader_charges_e": {"Co86": 1.33, "O106": -1.29}, "moments_muB": {"cell": 0.0, "Co87": -2.61, "Co85": -2.61, "Co94": -2.6, "Co86": 2.6}, "gap_eV": {"r²SCAN+rVV10": 1.01, "HSE06-D3(BJ)": 2.67}, "band_edges_from_the_vacuum_eV": {"r²SCAN+rVV10": {"highest_filled": -3.27, "lowest_empty": -2.27}, "HSE06-D3(BJ)": {"highest_filled": -4.21, "lowest_empty": -1.54}}, "dipole_e_Å": 0.05}, "the free molecule": {"bonded_neighbours_Å": {"O189": "H190 0.96, H191 0.96", "H190": "O189 0.96"}, "bader_charges_e": {"O189": -1.13, "H190": 0.57}, "homo_lumo_gap_eV": {"r²SCAN+rVV10": 7.22, "HSE06-D3(BJ)": 7.97}}, "the bound molecule": {"bonded_neighbours_Å": {"Co86": "O70 1.97, O66 1.98, O71 2.01, O189 2.05", "O106": "H107 0.97, Co82 2.08, Co87 2.08", "O189": "H191 1.00, H190 1.00, Co86 2.05", "H190": "O189 1.00"}, "bader_charges_e": {"Co86": 1.33, "O106": -1.27, "O189": -1.26, "H190": 0.63, "sum over the atoms from the gas": -0.02}, "moments_muB": {"cell": 0.0, "Co85": -2.62, "Co96": -2.61, "Co88": 2.6, "Co93": 2.6}, "gap_eV": {"r²SCAN+rVV10": 1.0, "HSE06-D3(BJ)": 2.68}, "dipole_e_Å": 0.02}}, "vibrations": {"method": "r²SCAN+rVV10, harmonic, with imaginary wavenumbers written as negative", "moving_atoms": "H3NO2", "zero_point_energy_less_the_reactants_eV": 0.12, "wavenumbers_per_cm": [3667, 3109, 3035, 1690, 1018, 1004, 936, 929, 780, 748, 687, 518, 384, 348, 315, 258, 254, 156]}, "positions_Å": "O66 -0.03 3.76 12.20; O70 3.26 3.57 12.37; O71 1.64 6.41 12.27; Co82 -1.55 4.79 12.82; Co86 1.63 4.52 12.96; Co87 -0.06 7.26 12.75; O106 -0.54 5.91 14.26; H107 -1.16 6.53 14.69; O189 1.93 5.37 14.80; H190 1.00 5.73 14.81; H191 1.93 4.71 15.56"}, "reactions": [{"sort": "the group's replacement by the co-reactant", "equation": "C₄H₁₂NOSi* + H₂O → C₄H₁₃NOSi + OH*", "reacting_bonds": {"where_the_path's_search_began": "at a Co atom bonded to four O, for the second molecule that was tried", "bonds_to_form": ["H190–O108", "O189–Co83"], "bonds_to_break": ["O189–H190"], "bonds_free_to_break_or_stay": ["O108–Co83", "O108–Co88"]}, "outcome": "One saddle was found on the path.", "values": [{"quantity": "barrier, from the bound molecule to the highest saddle", "eV": {"r²SCAN+rVV10": 0.67, "HSE06-D3(BJ)": 0.73, "optB88-vdW": 0.64, "rev-vdW-DF2": 0.6}, "agreement": "The slab's 4 methods with dispersion span 0.13 eV, or 19% of r²SCAN+rVV10's value."}, {"quantity": "energy of the highest saddle, from the reactants apart", "eV": {"r²SCAN+rVV10": 0.11, "HSE06-D3(BJ)": 0.27, "optB88-vdW": 0.17, "rev-vdW-DF2": 0.16}, "agreement": "The slab's 4 methods with dispersion agree on the sign, and span 0.16 eV, or 145% of r²SCAN+rVV10's value."}, {"quantity": "reaction energy with all the products on the surface, from the reactants apart", "eV": {"r²SCAN+rVV10": -0.08, "HSE06-D3(BJ)": 0.12, "optB88-vdW": -0.03, "rev-vdW-DF2": 0.01}, "agreement": "The slab's 4 methods with dispersion disagree on the sign, and span 0.20 eV, about a value near zero."}, {"quantity": "reaction energy with the by-product in the gas, from the reactants apart", "eV": {"r²SCAN+rVV10": 0.9, "HSE06-D3(BJ)": 1.04, "optB88-vdW": 0.93, "rev-vdW-DF2": 0.61}, "agreement": "The slab's 4 methods with dispersion agree on the sign, and span 0.43 eV, or 48% of r²SCAN+rVV10's value."}, {"quantity": "desorption energy of the by-product, which includes the surface's relaxation afterwards, with no barrier searched for", "eV": {"r²SCAN+rVV10": 0.98, "HSE06-D3(BJ)": 0.92, "optB88-vdW": 0.95, "rev-vdW-DF2": 0.6}, "agreement": "The slab's 4 methods with dispersion agree on the sign, and span 0.38 eV, or 39% of r²SCAN+rVV10's value."}], "states": [{"state": "the path's start", "is": "a minimum", "energy_eV": -0.34, "lengths_Å": {"H190–O108": 2.85, "O189–Co83": 2.4, "O189–H190": 1.03, "O108–Co83": 2.12, "O108–Co88": 2.04}, "other_bonds_since_the_reactants": "Co86–O106 and Co88–O109 parted"}, {"state": "intermediate 1", "is": "a minimum", "energy_eV": -0.3, "lengths_Å": {"H190–O108": 2.79, "O189–Co83": 2.15, "O189–H190": 1.06, "O108–Co83": 2.4, "O108–Co88": 1.98}, "other_bonds_since_the_reactants": "Co86–O106 and Co88–O109 parted"}, {"state": "the saddle", "is": "a saddle", "energy_eV": 0.11, "lengths_Å": {"H190–O108": 1.26, "O189–Co83": 2.06, "O189–H190": 1.2, "O108–Co83": 2.97, "O108–Co88": 2.15}, "angles_deg": {"O189–H190–O108": 169, "Co83–O108–H190": 47, "Co88–O108–H190": 118, "H190–O189–Co83": 85, "O108–Co83–O189": 54}, "imaginary_wavenumber_per_cm": 686, "bonded_neighbours_Å": {"Co83": "O68 1.90, O67 1.92, O79 1.93, O189 2.06", "Co88": "O72 2.03, O69 2.03, O68 2.03, O108 2.15", "O108": "H190 1.26, Si171 1.64, Co88 2.15", "O189": "H191 0.96, H190 1.20, Co83 2.06", "H190": "O189 1.20, O108 1.26"}, "bader_charges_e": {"Co83": 1.26, "Co88": 1.34, "O108": -1.52, "O189": -1.24, "H190": 0.62}, "moments_muB": {"cell": 0.0, "Co88": 2.61, "Co96": -2.6, "Co86": 2.6, "Co93": 2.6}, "gap_eV": {"r²SCAN+rVV10": 1.0, "HSE06-D3(BJ)": 2.68}, "dipole_e_Å": 0.05}, {"state": "the path's end", "is": "a minimum", "energy_eV": -0.08, "lengths_Å": {"H190–O108": 0.98, "O189–Co83": 2.02, "O189–H190": 2.12, "O108–Co83": 2.93, "O108–Co88": 2.33}, "bonded_neighbours_Å": {"Co83": "O68 1.92, O67 1.94, O79 1.94, O189 2.02", "Co88": "O69 1.97, O72 2.00, O68 2.02, O109 2.18", "O108": "H190 0.98, Si171 1.67", "O189": "H191 0.96, Co83 2.02, Co82 2.04", "H190": "O108 0.98"}, "bader_charges_e": {"Co83": 1.27, "Co88": 1.33, "O108": -1.46, "O189": -1.23, "H190": 0.61}, "moments_muB": {"cell": 0.0, "Co86": 2.61, "Co96": -2.6, "Co88": 2.59, "Co85": -2.59}, "gap_eV": {"r²SCAN+rVV10": 0.98, "HSE06-D3(BJ)": 2.67}, "dipole_e_Å": 0.1, "other_bonds_since_the_reactants": "Co82–O189 formed"}, {"state": "the surface after the step", "is": "a minimum", "lengths_Å": {"O189–Co83": 2.01}, "bonded_neighbours_Å": {"Co83": "O79 1.93, O67 1.93, O68 1.94, O189 2.01", "Co88": "O69 1.96, O68 1.96, O72 1.96, O109 2.11", "O189": "H191 0.98, Co83 2.01, Co82 2.09, Co94 2.18"}, "bader_charges_e": {"Co83": 1.26, "Co88": 1.25, "O189": -1.29}, "moments_muB": {"cell": 0.0, "Co85": -2.62, "Co94": -2.62, "Co86": 2.6, "Co96": -2.6}, "gap_eV": {"r²SCAN+rVV10": 0.96, "HSE06-D3(BJ)": 2.55}, "band_edges_from_the_vacuum_eV": {"r²SCAN+rVV10": {"highest_filled": -3.21, "lowest_empty": -2.25}, "HSE06-D3(BJ)": {"highest_filled": -4.09, "lowest_empty": -1.53}}, "dipole_e_Å": 0.09, "other_bonds_since_the_reactants": "Co82–O189 and Co94–O189 formed"}, {"state": "the leaving gas", "is": "a molecule of SiC₄H₁₃NO", "lengths_Å": {"H190–O108": 0.96}, "bonded_neighbours_Å": {"O108": "H190 0.96, Si171 1.65", "H190": "O108 0.96"}, "bader_charges_e": {"O108": -1.43, "H190": 0.58}, "homo_lumo_gap_eV": {"r²SCAN+rVV10": 4.88, "HSE06-D3(BJ)": 5.26}}], "vibrations_at_its_top": {"method": "r²SCAN+rVV10, harmonic, with imaginary wavenumbers written as negative", "moving_atoms": "C4H15NO2Si", "zero_point_energy_less_the_reactants_eV": -0.02, "wavenumbers_per_cm": [3788, 3431, 3105, 3094, 3092, 3088, 3087, 3066, 3046, 3031, 3013, 2996, 2936, 2932, 1680, 1508, 1487, 1477, 1463, 1456, 1450, 1442, 1438, 1433, 1426, 1278, 1266, 1258, 1228, 1174, 1170, 1118, 1079, 978, 946, 860, 833, 791, 767, 751, 729, 725, 689, 677, 620, 609, 494, 409, 407, 372, 348, 322, 277, 274, 266, 257, 239, 230, 213, 209, 165, 150, 138, 127, 120, 87, 78, 64, -680]}, "positions_Å": {"the saddle": "O67 -1.54 6.61 11.97; O68 -3.29 9.10 12.17; O69 -1.51 11.84 12.40; O72 -0.01 9.19 12.46; O79 -4.98 6.36 12.31; Co83 -3.28 7.23 12.52; Co88 -1.74 9.97 13.15; O108 -1.93 8.59 14.79; Si171 -2.79 8.72 16.18; C172 -2.14 7.45 17.39; H173 -1.14 7.74 17.72; H174 -2.77 7.33 18.27; H175 -2.03 6.46 16.92; C176 -4.62 8.49 15.90; H177 -5.16 8.22 16.82; H178 -4.83 7.70 15.17; H179 -5.07 9.40 15.50; C180 -3.17 10.48 18.18; N181 -2.57 10.31 16.86; C182 -1.19 10.77 16.88; H183 -4.21 10.15 18.18; H184 -3.17 11.53 18.47; H185 -2.63 9.92 18.96; H186 -0.78 10.74 15.87; H187 -0.54 10.17 17.53; H188 -1.15 11.81 17.23; O189 -2.65 6.32 14.26; H190 -2.19 7.39 14.54; H191 -3.29 6.05 14.93", "the surface after the step": "O67 -1.62 6.49 12.07; O68 -3.19 9.01 12.20; O69 -1.57 12.05 12.35; O72 -0.08 9.17 12.49; O79 -4.96 6.47 12.22; Co82 -1.66 4.67 12.99; Co83 -3.26 7.17 12.81; Co88 -1.74 10.16 12.84; Co94 -4.77 4.57 13.06; O109 -3.26 10.93 14.08; O189 -3.16 5.62 14.09; H191 -3.59 5.49 14.95"}}, {"sort": "the group's removal with the co-reactant", "equation": "C₄H₁₂NSi* + H₂O → C₄H₁₃NOSi + H*", "reacting_bonds": {"where_the_path's_search_began": "with its hydrogen going to an O atom bonded to two Co and one Si, for the second molecule that was tried", "bonds_to_form": ["Si171–O189", "H190–O108"], "bonds_to_break": ["O189–H190", "Si171–O108"]}, "outcome": "Two saddles were found on the path.", "doubts": ["Some of these results are doubtful; see the notes after them."], "values": [{"quantity": "barrier, from the bound molecule to the highest saddle", "eV": {"r²SCAN+rVV10": 1.83, "HSE06-D3(BJ)": 1.82, "optB88-vdW": 1.72, "rev-vdW-DF2": 1.66}, "agreement": "The slab's 4 methods with dispersion span 0.17 eV, or 9% of r²SCAN+rVV10's value."}, {"quantity": "energy of the highest saddle, from the reactants apart", "eV": {"r²SCAN+rVV10": 1.27, "HSE06-D3(BJ)": 1.36, "optB88-vdW": 1.25, "rev-vdW-DF2": 1.22}, "agreement": "The slab's 4 methods with dispersion agree on the sign, and span 0.14 eV, or 11% of r²SCAN+rVV10's value."}, {"quantity": "reaction energy with all the products on the surface, from the reactants apart", "eV": {"r²SCAN+rVV10": -0.34, "HSE06-D3(BJ)": -0.16, "optB88-vdW": -0.33, "rev-vdW-DF2": -0.32}, "agreement": "The slab's 4 methods with dispersion agree on the sign, and span 0.18 eV, or 53% of r²SCAN+rVV10's value."}, {"quantity": "reaction energy with the by-product in the gas, from the reactants apart", "eV": {"r²SCAN+rVV10": 0.98, "HSE06-D3(BJ)": 1.14, "optB88-vdW": 0.95, "rev-vdW-DF2": 0.61}, "agreement": "The slab's 4 methods with dispersion agree on the sign, and span 0.53 eV, or 54% of r²SCAN+rVV10's value."}, {"quantity": "desorption energy of the by-product, which includes the surface's relaxation afterwards, with no barrier searched for", "eV": {"r²SCAN+rVV10": 1.32, "HSE06-D3(BJ)": 1.3, "optB88-vdW": 1.28, "rev-vdW-DF2": 0.94}, "agreement": "The slab's 4 methods with dispersion agree on the sign, and span 0.38 eV, or 29% of r²SCAN+rVV10's value."}], "notes": ["Where two minima follow each other on the path, the saddle between them wasn't located. They can differ in conformation or in bonding."], "states": [{"state": "saddle 1", "is": "a saddle", "energy_eV": 1.27, "lengths_Å": {"Si171–O189": 2.15, "H190–O108": 1.1, "O189–H190": 1.34, "Si171–O108": 1.71}, "angles_deg": {"H190–O189–Si171": 65, "O108–Si171–O189": 71, "O189–H190–O108": 136, "Si171–O108–H190": 88}, "imaginary_wavenumber_per_cm": 561, "bonded_neighbours_Å": {"O108": "H190 1.10, Si171 1.71, Co83 1.97", "Si171": "O108 1.71, O189 2.15, N181 1.78, C172 1.90, C176 1.91", "O189": "H191 0.96, Si171 2.15", "H190": "O108 1.10"}, "bader_charges_e": {"O108": -1.48, "Si171": 3.1, "O189": -1.27, "H190": 0.62}, "moments_muB": {"cell": 0.0, "Co93": 2.62, "Co96": -2.61, "Co86": 2.6, "Co85": -2.6}, "gap_eV": {"r²SCAN+rVV10": 0.98, "HSE06-D3(BJ)": 2.67}, "dipole_e_Å": -0.27, "other_bonds_since_the_reactants": "Co88–O108 parted"}, {"state": "the path's end", "is": "a minimum", "energy_eV": -0.34, "lengths_Å": {"Si171–O189": 1.66, "H190–O108": 0.96, "O189–H190": 2.91, "Si171–O108": 3.49}, "bonded_neighbours_Å": {"O108": "H190 0.96, Co83 2.00, Co94 2.13", "Si171": "O189 1.66, N181 1.75, C176 1.86, C172 1.86", "O189": "H191 1.01, Si171 1.66", "H190": "O108 0.96"}, "bader_charges_e": {"O108": -1.25, "Si171": 3.1, "O189": -1.5, "H190": 0.56}, "moments_muB": {"cell": 0.0, "Co94": -2.63, "Co96": -2.6, "Co93": 2.6, "Co88": 2.6}, "gap_eV": {"r²SCAN+rVV10": 0.97, "HSE06-D3(BJ)": 2.62}, "dipole_e_Å": 0.08, "other_bonds_since_the_reactants": "Co94–O108 formed, and Co86–O106 and Co88–O108 parted"}, {"state": "the surface after the step", "is": "a minimum", "lengths_Å": {"H190–O108": 0.96}, "bonded_neighbours_Å": {"O108": "H190 0.96, Co83 1.95, Co94 2.11", "H190": "O108 0.96"}, "bader_charges_e": {"O108": -1.25, "H190": 0.57}, "moments_muB": {"cell": 0.0, "Co94": -2.63, "Co93": 2.6, "Co96": -2.6, "Co95": 2.59}, "gap_eV": {"r²SCAN+rVV10": 0.89, "HSE06-D3(BJ)": 2.53}, "band_edges_from_the_vacuum_eV": {"r²SCAN+rVV10": {"highest_filled": -3.39, "lowest_empty": -2.51}, "HSE06-D3(BJ)": {"highest_filled": -4.3, "lowest_empty": -1.76}}, "dipole_e_Å": -0.08, "other_bonds_since_the_reactants": "Co94–O108 formed, and Co86–O106 and Co88–O108 parted"}], "notes_on_the_results": {"doubts": ["The path's start lies 0.58 eV above the adsorbed complex. No path up to it was converged, so a higher saddle may lie there."]}}], "rates": {"about": "Rates are by transition-state theory, from each named method's energies on r²SCAN+rVV10's structures, with a value for each temperature. The spread is the range of the methods' logarithms. rev-vdW-DF2 and optB88-vdW are close kin, so their agreement shows little. Gases are ideal, with their translation, rigid rotation, symmetry number and spin. Calculated vibrations are r²SCAN+rVV10's harmonic ones, of the whole molecule and of the surface's light atoms that it engages. A small imaginary one counts as real, and any under 50 cm⁻¹ is raised to that. Estimated vibrations come from a rule of ours, which turns a gas's rigid motions into soft vibrations and is fitted to calculated ones, so their prefactors are only typical ones. On 919 calculated states, most of them outside that fit, it misses the free energy's thermal part by 12% on average (about 13-fold in a rate at 280 °C), and by far more with bulky ligands, so it's shifted to match a like calculated state where there is one. Every site is taken to cover 0.2 nm², to match the calculated one, to ignore its neighbours and to trap each molecule that strikes it while it's empty. Desorption follows from that by detailed balance. “At once” marks a constant over kT/h, about 10¹³ s⁻¹, where this theory fails and no spread is given. A reaction's rate is how fast an unreacted site is converted for good, if that were its only reaction. A layer's group that leaves as a molecule counts as lost only once it's in the gas. The rate includes the wait for a molecule, so it can't exceed the collisions, and methods that all reach that limit may still differ on the barrier. Tunnelling, other conformers and a weakly bound molecule's free gliding are left out, so the spread isn't the whole error. These are single steps on an ideal face, and not rates of growth.", "celsius": [150, 250, 350, 450], "gas_pressure_Pa": 10, "log10_collisions_with_a_site_per_second": [4.8, 4.7, 4.7, 4.7], "the_whole_molecule": {"vibrations": "calculated", "entropy_of_adsorption_J_per_mol_K_at_250_C_and_1_bar": -161, "desorption": {"log10_prefactor_per_second_at_250_C": 16.9, "arrhenius_activation_energy_eV_at_250_C": {"r²SCAN+rVV10": 0.46}, "log10_rate_constant_per_second": {"r²SCAN+rVV10": [11.4, 12.4, "at once", "at once"], "rev-vdW-DF2": [12.8, "at once", "at once", "at once"], "optB88-vdW": [12.4, "at once", "at once", "at once"], "HSE06-D3(BJ)": [12.5, "at once", "at once", "at once"], "spread": [1.4, null, null, null]}}, "log10_share_of_sites_taken_if_it_did_not_react": {"r²SCAN+rVV10": [-6.6, -7.7, -8.5, -9.0], "rev-vdW-DF2": [-8.0, -8.9, -9.4, -9.8], "optB88-vdW": [-7.6, -8.6, -9.2, -9.6], "HSE06-D3(BJ)": [-7.7, -8.6, -9.2, -9.7], "spread": [1.4, 1.2, 0.9, 0.8]}}, "reactions": [{"equation": "C₄H₁₂NOSi* + H₂O → C₄H₁₃NOSi + OH*", "vibrations": "calculated", "over_its_transition_state_from_the_bound_molecule": {"log10_prefactor_per_second_at_250_C": 13.6, "arrhenius_activation_energy_eV_at_250_C": {"r²SCAN+rVV10": 0.57, "rev-vdW-DF2": 0.5, "optB88-vdW": 0.54, "HSE06-D3(BJ)": 0.64}, "log10_rate_constant_per_second": {"r²SCAN+rVV10": [6.8, 8.1, 8.9, 9.6], "rev-vdW-DF2": [7.6, 8.7, 9.5, 10.1], "optB88-vdW": [7.1, 8.3, 9.2, 9.8], "HSE06-D3(BJ)": [6.0, 7.4, 8.4, 9.2], "spread": [1.6, 1.3, 1.1, 0.9]}}, "log10_reverse_rate_constant_per_second": {"r²SCAN+rVV10": [11.1, 11.3, 11.4, 11.5], "rev-vdW-DF2": [11.5, 11.7, 11.8, 11.8], "optB88-vdW": [11.0, 11.2, 11.4, 11.5], "HSE06-D3(BJ)": [11.6, 11.7, 11.8, 11.8], "spread": [0.6, 0.5, 0.4, 0.3]}, "desorption_of_its_by_product": {"log10_prefactor_per_second_at_250_C": 19.0, "arrhenius_activation_energy_eV_at_250_C": {"r²SCAN+rVV10": 0.88, "optB88-vdW": 0.85, "HSE06-D3(BJ)": 0.82}, "log10_rate_constant_per_second": {"r²SCAN+rVV10": [8.6, 10.6, 11.9, 12.9], "rev-vdW-DF2": ["at once", "at once", "at once", "at once"], "optB88-vdW": [8.9, 10.9, 12.2, 13.1], "HSE06-D3(BJ)": [9.3, 11.2, 12.4, "at once"]}}, "log10_chance_that_a_colliding_molecule_reacts_before_it_leaves": {"r²SCAN+rVV10": [-7.1, -5.2, -4.3, -4.1], "rev-vdW-DF2": [-5.2, -4.9, -4.6, -4.4], "optB88-vdW": [-7.4, -5.5, -4.8, -4.5], "HSE06-D3(BJ)": [-8.8, -6.6, -5.6, -5.2], "spread": [3.6, 1.7, 1.3, 1.1]}, "log10_rate_per_site_per_second_if_it_were_the_only_reaction": {"r²SCAN+rVV10": [-2.3, -0.4, 0.4, 0.6], "rev-vdW-DF2": [-0.4, -0.1, 0.1, 0.3], "optB88-vdW": [-2.7, -0.8, -0.1, 0.2], "HSE06-D3(BJ)": [-4.0, -1.8, -0.9, -0.5], "spread": [3.6, 1.7, 1.3, 1.1]}}, {"equation": "C₄H₁₂NSi* + H₂O → C₄H₁₃NOSi + H*", "vibrations": "calculated and estimated", "over_its_transition_state_from_the_bound_molecule": {"log10_prefactor_per_second_at_250_C": 13.6, "log10_rate_constant_per_second": {"r²SCAN+rVV10": [-7.0, -3.1, -0.4, 1.5], "rev-vdW-DF2": [-5.0, -1.5, 1.0, 2.7], "optB88-vdW": [-5.7, -2.1, 0.5, 2.3], "HSE06-D3(BJ)": [-6.9, -3.0, -0.3, 1.6], "spread": [2.0, 1.6, 1.4, 1.2]}}, "log10_rate_per_site_per_second_if_it_were_the_only_reaction": {"r²SCAN+rVV10": [-13.6, -10.8, -8.9, -7.5], "rev-vdW-DF2": [-13.0, -10.3, -8.5, -7.1], "optB88-vdW": [-13.4, -10.6, -8.7, -7.3], "HSE06-D3(BJ)": [-14.7, -11.6, -9.6, -8.1], "spread": [1.7, 1.3, 1.1, 1.0]}}]}, "notes_on_the_results": {"doubts": ["The face has rearranged under the bound molecule, in that 1 of its Co–O bonds parted. The binding includes that, and no barrier to it was searched for."]}, "run_times": ["r²SCAN+rVV10 relaxation in our DFT code, with the learned potential PET-MAD, given Zn for Co, choosing the steps, 10 runs (171 to 191 atoms): 553 to 3,090 s each on 16 vCPUs (AMD EPYC, Intel Xeon).", "r²SCAN+rVV10 single point in our DFT code, with a search for lower electronic states, 20 runs (171 to 191 atoms): 672 to 2,697 s each on 16 vCPUs (Intel Xeon).", "r²SCAN+rVV10 relaxation of a molecule in our DFT code, with the learned potential PET-MAD choosing the steps, 3 runs (3 to 20 atoms): 14 to 35 s each on 8 vCPUs (AMD EPYC, Intel Xeon).", "r²SCAN+rVV10 single point of a molecule in our DFT code, with a search for lower electronic states, 3 runs (3 to 20 atoms): 15 to 53 s each on 8 vCPUs (AMD EPYC, Intel Xeon).", "search for the step's paths with the learned potential PET-MAD and D3(BJ), 2 runs (191 atoms): 3,969 to 13,334 s each on 32 vCPUs (AMD EPYC, Intel Xeon).", "r²SCAN+rVV10 search for saddles and their ends in our DFT code, with the learned potential PET-MAD, given Zn for Co, choosing the steps, 2 runs (191 atoms): 8,238 to 11,833 s each on 16 vCPUs (AMD EPYC, Intel Xeon).", "anneals by molecular dynamics, and relaxations with a learned potential, and not DFT, 2 runs (171 atoms): 27 to 29 s each on one shared H100.", "rev-vdW-DF2 single point of a molecule in our DFT code, with a search for lower electronic states, 3 runs (3 to 20 atoms): 9 to 33 s each on 8 vCPUs (AMD EPYC).", "optB88-vdW single point of a molecule in our DFT code, with a search for lower electronic states, 3 runs (3 to 20 atoms): 16 to 33 s each on 8 vCPUs (AMD EPYC).", "HSE06-D3(BJ) single point of a molecule in our DFT code, with a search for lower electronic states (3 atoms): 10 s on 8 vCPUs (AMD EPYC).", "HSE06-D3(BJ) single point of a molecule in our DFT code, with a search for lower electronic states, 2 runs (20 atoms): 23 to 118 s each on 16 vCPUs (AMD EPYC, Intel Xeon).", "rev-vdW-DF2 single point in our DFT code, with a search for lower electronic states (188 atoms): 265 s on 16 vCPUs (AMD EPYC).", "optB88-vdW single point in our DFT code, with a search for lower electronic states (188 atoms): 207 s on 16 vCPUs (AMD EPYC).", "HSE06-D3(BJ) single point in our DFT code, with a search for lower electronic states (188 atoms): 1,943 s on 16 vCPUs (AMD EPYC).", "rev-vdW-DF2 single points on 4 structures in our DFT code, with a search for lower electronic states (191 atoms): 2,933 s on 16 vCPUs (Intel Xeon).", "optB88-vdW single points on 4 structures in our DFT code, with a search for lower electronic states (191 atoms): 1,052 s on 16 vCPUs (AMD EPYC).", "HSE06-D3(BJ) single points on 4 structures in our DFT code, with a search for lower electronic states (191 atoms): 11,372 s on 16 vCPUs (Intel Xeon).", "rev-vdW-DF2 single points on 5 structures in our DFT code, with a search for lower electronic states (191 atoms): 3,310 s on 16 vCPUs (Intel Xeon).", "optB88-vdW single points on 5 structures in our DFT code, with a search for lower electronic states (191 atoms): 2,795 s on 16 vCPUs (Intel Xeon).", "HSE06-D3(BJ) single points on 5 structures in our DFT code, with a search for lower electronic states (191 atoms): 32,078 s on 16 vCPUs (Intel Xeon).", "r²SCAN+rVV10 force constants by finite differences in our DFT code, 11 runs (171 to 191 atoms): 2,353 to 8,116 s each on 16 vCPUs (AMD EPYC, Intel Xeon).", "r²SCAN+rVV10 force constants by finite differences in our DFT code, 2 runs (3 to 20 atoms): 57 to 653 s each on 8 vCPUs (AMD EPYC)."]}